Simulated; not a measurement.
{"formula": "RbK3Ag2Bi2", "space_group": "Pm", "property": "Bader charges", "method": {"name": "r²SCAN+rVV10, with Bader's analysis of the density", "program": "our DFT code", "known_error": "In our tests on over 100 crystals, our DFT code's and VASP's mean charges of an element differed by 0.01 e in the median, and by about 0.3 e at most, in perchlorates, where our DFT code's match a calculation with all the electrons."}, "notes": ["A Bader charge is not an oxidation state: in a salt it's usually smaller, and in an alloy it also counts how the atoms share the space.", "Our own script averages the atoms' charges, and gives any maximum of the density on a bond between two like atoms of a non-metal or metalloid to those atoms.", "The values leave out spin–orbit coupling.", "The remaining notes are on the crystal's structure and ground state.", "The gap in r²SCAN+rVV10 is typically 20 to 30% too narrow, by our tests.", "With spin–orbit coupling a gap in r²SCAN+rVV10 is usually too narrow, so it needn't be nearer the real one than the gap without."], "structure": {"cell": {"a": 6.645, "b": 6.338, "c": 6.973, "beta": 103.54}, "sites": [["Rb", "1a", 0, 0, 0], ["K", "1a", 0.3536, 0, 0.6623], ["K", "1b", 0.065, 0.5, 0.3446], ["K", "1b", 0.7132, 0.5, 0.6816], ["Ag", "2c", 0.5366, 0.2503, 0.1728], ["Bi", "1a", 0.7977, 0, 0.4505], ["Bi", "1b", 0.2713, 0.5, 0.8982]], "relaxed_in": "r²SCAN+rVV10", "starting_structure": "a calculated one from the Open Quantum Materials Database"}, "values": {"mean_charges_e": {"Rb": 0.7, "K": 0.74, "Ag": -0.35, "Bi": -1.11}, "mean_basin_volumes_Å3": {"Rb": 31.1, "K": 25.0, "Ag": 35.4, "Bi": 54.4}}, "ground_state": {"method": "r²SCAN+rVV10", "program": "our DFT code", "energy_above_hull_meV_per_atom": 1, "magnetic_order": "none"}, "run_times": {"this_property": ["Our DFT code, r²SCAN+rVV10 single point with Bader charges (8 atoms, 150 k-points): 21 s on 4 vCPUs (AMD EPYC)."]}}